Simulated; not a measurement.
{"material": "amorphous AlTaO₄ on monolayer WS₂", "family": "amorphous insulators on monolayer channels", "design": {"channel": "WS2", "host": "Ta", "guest": "Al", "share": 0.5, "nitrogen": 0}, "what": "one periodic stack of amorphous AlTaO₄ and monolayer WS₂, with two interfaces", "formula": "Al20Ta20W12H8O84S24", "method": "A stack is periodic, with one perfect trigonal prismatic sheet of 12 formula units between the two faces of a film of the insulator. The film was melted and quenched alone by the learned potential PET-MAD, with every mass set to 25 u, and four hydrogens on each face, which extra anions balance (two H₂O in an oxide). Restraints kept it within 21 Å, the anions apart, and each hydrogen on an anion near its face. That potential, with D3's dispersion, laid the sheet on the film and set the stack's height. Then r²SCAN+rVV10 relaxed its atoms for up to about eight steps at Γ, and r²SCAN at one other k-point lined up the sheet and the film's middle by the potentials at their atoms. The insulator's edges are medians over 6 cells of the glass alone, which PET-MAD quenched and r²SCAN relaxed. They are from PBE0 with 1/ε∞ of exact exchange, in one snapshot of PET-MAD's zero-point and 300 K vibrations. The sheet is cut from the 2H crystal, as r²SCAN+rVV10 relaxes that. Its edges are the free sheet's in HSE06, each moved as spin–orbit coupling moves r²SCAN's. The code is our DFT code, but for the crystal, the spin–orbit shifts and the glass's ε∞, which are VASP's.", "check_against_measurements": {"summary": "This method failed its check, against 20 barriers for holes by photoemission on MoS₂ and WS₂ of one or more layers. A change of insulator was 1.31 eV off (root mean square), where 0.5 was allowed and predicting no change gives 1.28. The values were 1.0 eV off, and the worst, one each of TiO₂ and ZnO, 2.5 eV. Three changes of channel on silica were 0.95 eV off, against 0.57. Six conduction edges by internal photoemission were from 0.4 eV too low to 1.4 eV too high. These figures are from before hydrogen was tethered to the anions in the melt. The channel's gap, which the barrier for electrons subtracts, is unchecked, as are the density, the permittivity and the bonds.", "properties": {}}, "caveats": ["The barriers rest on the dipoles of the film's faces, which the potential and the assumed amount of hydrogen set, and the standard errors leave that out. The potential feels no long-range field, and nothing keeps a film unpolarised. So a stack's barriers are for the film's middle, between faces whose own can differ by 2 eV. An insulator that is grown on a sheet may meet it quite differently, and its screening of the sheet's gap isn't included.", "A stack has a gap if r²SCAN gives it over 0.3 eV at its one k-point. The others are averaged in, and the mean is unsound if they are the majority.", "By our own rule, a cell is partly crystallised if its cations' strongest Bragg peak is over half a perfect crystal's. Glassy ones have 0.15 to 0.4 of it, and some lie between.", "The hybrid's gaps of these glasses can miss those of real films by about 2 eV either way. Silica's is 9.9 eV against a measured 8.9 (Afanas'ev and Stesmans, 2000).", "The quick quench leaves defects in some films, such as molecules of water, or silicon with under four anions."], "against_photoemission": "This very pair wasn't compared. In the check's Al₂O₃ on monolayer WS₂, the barrier for holes is 0.32 eV above one group's measured value. This design may miss by another amount.", "this_stack": {"electron_barrier_ev": 0.42, "hole_barrier_ev": 3.852, "r2scan_gap_at_one_k_point_ev": 2.051}, "mean_of_all_stacks": {"electron_barrier_ev": 1.162, "hole_barrier_ev": 3.11, "percent_with_a_gap": 100.0}, "partly_crystallised": false, "strongest_bragg_peak_of_the_cations": 0.273, "closest_pair_across_without_hydrogen": {"atoms": "S–O", "angstrom": 2.83}, "hydrogens_on_no_anion": 0, "oxygens_with_two_or_more_hydrogens": 1, "quench_ps": 14.1, "structure_from_learned_potential": {"lattice_angstrom": [[10.97, 0.0, 0.0], [-5.485, 9.5, 0.0], [0.0, 0.0, 27.502]], "sites_fractional": [["W", 0.1677, 0.6808, 0.0564], ["S", 0.8348, 0.3478, 0.9992], ["S", 0.8365, 0.3511, 0.1121], ["W", 0.3351, 0.0147, 0.0568], ["S", 0.0022, 0.6821, 0.9991], ["S", 0.0006, 0.6816, 0.1123], ["W", 0.1681, 0.1809, 0.0564], ["S", 0.8348, 0.8484, 0.0002], ["S", 0.8349, 0.8479, 0.1137], ["W", 0.3349, 0.5146, 0.0563], ["S", 0.0009, 0.1803, 0.9996], ["S", 0.0019, 0.1827, 0.1133], ["W", 0.5018, 0.8476, 0.0571], ["S", 0.1684, 0.5149, 0.9993], ["S", 0.1677, 0.5139, 0.1126], ["W", 0.5013, 0.3477, 0.0567], ["S", 0.1695, 0.0147, 0.9996], ["S", 0.1682, 0.0146, 0.1134], ["W", 0.6679, 0.6816, 0.0567], ["S", 0.3352, 0.3477, 0.9997], ["S", 0.3344, 0.348, 0.1133], ["W", 0.8354, 0.0148, 0.0569], ["S", 0.5018, 0.6819, 1.0], ["S", 0.5011, 0.6807, 0.1136], ["W", 0.6688, 0.1817, 0.0565], ["S", 0.3358, 0.8479, 0.0005], ["S", 0.3335, 0.847, 0.1136], ["W", 0.835, 0.5157, 0.0557], ["S", 0.5021, 0.1812, 0.0001], ["S", 0.5025, 0.1815, 0.1135], ["W", 0.0017, 0.8486, 0.0563], ["S", 0.6673, 0.515, 0.9999], ["S", 0.6692, 0.515, 0.1131], ["W", 0.002, 0.348, 0.0561], ["S", 0.6685, 0.0141, 0.0002], ["S", 0.6692, 0.0161, 0.1137], ["Al", 0.2113, 0.9621, 0.3053], ["O", 0.1971, 0.8268, 0.715], ["O", 0.8753, 0.4227, 0.5726], ["Ta", 0.2717, 0.3287, 0.8015], ["O", 0.3768, 0.9985, 0.8986], ["Ta", 0.4607, 0.3789, 0.6865], ["O", 0.8515, 0.0253, 0.3513], ["O", 0.1715, 0.3925, 0.5714], ["O", 0.8262, 0.8727, 0.7261], ["O", 0.7038, 0.642, 0.5369], ["Ta", 0.597, 0.1702, 0.5435], ["O", 0.2904, 0.5743, 0.3756], ["O", 0.6084, 0.3674, 0.5449], ["Al", 0.0625, 0.3215, 0.4403], ["Ta", 0.0681, 0.0324, 0.4729], ["Ta", 0.3465, 0.8129, 0.5707], ["O", 0.1737, 0.7229, 0.8046], ["O", 0.5885, 0.2268, 0.8299], ["O", 0.0968, 0.1609, 0.6465], ["O", 0.52, 0.0805, 0.3747], ["O", 0.8749, 0.2626, 0.2058], ["O", 0.9296, 0.4753, 0.2854], ["O", 0.4237, 0.6855, 0.8561], ["O", 0.6246, 0.3513, 0.6851], ["O", 0.1618, 0.9452, 0.4493], ["O", 0.1092, 0.6624, 0.4332], ["O", 0.6104, 0.1817, 0.6119], ["O", 0.2206, 0.8695, 0.3542], ["Ta", 0.7456, 0.8598, 0.3916], ["O", 0.1255, 0.0628, 0.3145], ["O", 0.2797, 0.6834, 0.2802], ["O", 0.7497, 0.1906, 0.5101], ["Ta", 0.6131, 0.8308, 0.851], ["O", 0.6934, 0.5108, 0.882], ["Al", 0.3649, 0.8415, 0.6991], ["O", 0.1079, 0.8237, 0.2634], ["Ta", 0.3141, 0.6812, 0.7977], ["O", 0.7281, 0.9091, 0.5178], ["Ta", 0.4707, 0.0339, 0.838], ["O", 0.9824, 0.1585, 0.7349], ["O", 0.6099, 0.713, 0.4405], ["Al", 0.6153, 0.3999, 0.8328], ["O", 0.4881, 0.586, 0.2974], ["O", 0.9727, 0.1597, 0.4753], ["O", 0.3751, 0.8132, 0.6358], ["O", 0.23, 0.4736, 0.8052], ["O", 0.2411, 0.2139, 0.4749], ["O", 0.6896, 0.7718, 0.9003], ["Al", 0.2062, 0.841, 0.4145], ["Ta", 0.0509, 0.4818, 0.6008], ["O", 0.6034, 0.5703, 0.7118], ["Al", 0.787, 0.0679, 0.4835], ["O", 0.9497, 0.6948, 0.5663], ["O", 0.3537, 0.6977, 0.7315], ["O", 0.5473, 0.8362, 0.3574], ["Ta", 0.4034, 0.6745, 0.3246], ["O", 0.6115, 0.9893, 0.8756], ["O", 0.7367, 0.7404, 0.3447], ["O", 0.8901, 0.5864, 0.3716], ["O", 0.0278, 0.3592, 0.6505], ["Al", 0.0705, 0.8696, 0.5768], ["O", 0.9017, 0.9119, 0.4329], ["Al", 0.0462, 0.7384, 0.677], ["O", 0.2362, 0.8926, 0.5633], ["O", 0.4292, 0.4794, 0.5141], ["Ta", 0.973, 0.0102, 0.7704], ["Al", 0.9626, 0.1902, 0.6744], ["O", 0.4347, 0.7028, 0.5336], ["O", 0.4359, 0.3682, 0.8313], ["O", 0.1942, 0.6186, 0.5536], ["O", 0.078, 0.6274, 0.6404], ["O", 0.3497, 0.1835, 0.6702], ["O", 0.0763, 0.8926, 0.6417], ["O", 0.6877, 0.8038, 0.2455], ["Ta", 0.0956, 0.6498, 0.2603], ["Ta", 0.8024, 0.5361, 0.5378], ["O", 0.1305, 0.0177, 0.7353], ["O", 0.7213, 0.4933, 0.781], ["O", 0.6842, 0.9904, 0.4309], ["O", 0.6525, 0.719, 0.8008], ["O", 0.4526, 0.1539, 0.4995], ["O", 0.1185, 0.2505, 0.3926], ["O", 0.4772, 0.8823, 0.7999], ["Ta", 0.3973, 0.29, 0.5173], ["O", 0.7215, 0.1794, 0.2935], ["O", 0.7995, 0.3038, 0.7217], ["O", 0.843, 0.5268, 0.4753], ["O", 0.31, 0.0017, 0.8038], ["O", 0.7462, 0.5706, 0.2722], ["Al", 0.1699, 0.0598, 0.6737], ["Al", 0.2484, 0.6293, 0.4299], ["O", 0.5936, 0.3065, 0.2421], ["Ta", 0.7561, 0.6914, 0.7536], ["Al", 0.7984, 0.5059, 0.3209], ["O", 0.3296, 0.3436, 0.7379], ["O", 0.3831, 0.0835, 0.2863], ["O", 0.817, 0.9871, 0.8196], ["Al", 0.9344, 0.5243, 0.421], ["O", 0.6366, 0.3602, 0.3395], ["O", 0.2968, 0.2196, 0.5724], ["O", 0.8861, 0.629, 0.7083], ["Al", 0.1528, 0.8674, 0.7758], ["Ta", 0.6614, 0.1696, 0.6777], ["O", 0.094, 0.6137, 0.1991], ["O", 0.364, 0.8214, 0.432], ["O", 0.0358, 0.9722, 0.536], ["Al", 0.8848, 0.2957, 0.2671], ["Ta", 0.0358, 0.1567, 0.3355], ["O", 0.9514, 0.3761, 0.4202], ["Al", 0.7736, 0.4475, 0.7256], ["Al", 0.6764, 0.6757, 0.2841], ["Al", 0.2261, 0.3003, 0.6101], ["O", 0.3851, 0.4329, 0.6367], ["Ta", 0.5627, 0.1807, 0.3162], ["Al", 0.2853, 0.5198, 0.5273], ["O", 0.9669, 0.8208, 0.7887], ["O", 0.1165, 0.1536, 0.8178], ["O", 0.7826, 0.1051, 0.6601], ["Al", 0.5227, 0.9439, 0.4027], ["Ta", 0.6078, 0.7203, 0.5075], ["O", 0.5079, 0.9702, 0.5451], ["O", 0.2082, 0.4832, 0.4684], ["O", 0.5089, 0.0161, 0.7058], ["O", 0.0246, 0.2766, 0.2912], ["H", 0.6446, 0.4111, 0.2478], ["H", 0.5001, 0.2787, 0.2308], ["H", 0.7803, 0.2202, 0.1939], ["H", 0.7727, 0.87, 0.2294], ["H", 0.8435, 0.0745, 0.8362], ["H", 0.4192, 0.9786, 0.9259], ["H", 0.671, 0.4728, 0.9144], ["H", 0.6989, 0.6875, 0.8959]]}, "structure_after_r2scan": {"lattice_angstrom": [[10.97, 0.0, 0.0], [-5.485, 9.5, 0.0], [0.0, 0.0, 27.502]], "sites_fractional": [["W", 0.1947, 0.715, 0.0565], ["S", 0.8622, 0.3827, 0.9991], ["S", 0.8635, 0.3849, 0.113], ["W", 0.3622, 0.0495, 0.0566], ["S", 0.0293, 0.7164, 0.9989], ["S", 0.0287, 0.7172, 0.1131], ["W", 0.1958, 0.216, 0.0561], ["S", 0.8624, 0.8834, 0.9993], ["S", 0.8627, 0.8829, 0.1135], ["W", 0.3626, 0.5494, 0.0561], ["S", 0.0288, 0.2158, 0.9991], ["S", 0.0301, 0.2166, 0.1133], ["W", 0.5296, 0.8826, 0.0569], ["S", 0.1957, 0.5492, 0.9991], ["S", 0.1966, 0.5485, 0.113], ["W", 0.5289, 0.3826, 0.0564], ["S", 0.1961, 0.0494, 0.9991], ["S", 0.1953, 0.0495, 0.1134], ["W", 0.6957, 0.7167, 0.0564], ["S", 0.3628, 0.3828, 0.999], ["S", 0.3622, 0.3825, 0.1133], ["W", 0.8629, 0.0498, 0.0566], ["S", 0.5289, 0.7167, 0.9995], ["S", 0.5288, 0.7153, 0.1137], ["W", 0.6961, 0.2165, 0.0565], ["S", 0.363, 0.882, 0.0004], ["S", 0.3614, 0.8819, 0.1137], ["W", 0.8629, 0.5503, 0.0561], ["S", 0.5294, 0.216, 0.9994], ["S", 0.5288, 0.2161, 0.1136], ["W", 0.0291, 0.8831, 0.056], ["S", 0.6955, 0.5498, 0.9996], ["S", 0.6959, 0.5497, 0.1134], ["W", 0.0293, 0.3827, 0.0562], ["S", 0.6958, 0.0494, 0.9996], ["S", 0.6961, 0.0495, 0.1137], ["Al", 0.2113, 0.951, 0.3037], ["O", 0.1873, 0.8171, 0.7147], ["O", 0.8671, 0.4105, 0.5714], ["Ta", 0.2641, 0.3217, 0.8031], ["O", 0.3644, 0.9992, 0.8966], ["Ta", 0.4472, 0.3675, 0.6864], ["O", 0.8494, 0.005, 0.3483], ["O", 0.1606, 0.3807, 0.5704], ["O", 0.8206, 0.8646, 0.7261], ["O", 0.7024, 0.6352, 0.5318], ["Ta", 0.5905, 0.1621, 0.5441], ["O", 0.2874, 0.572, 0.3745], ["O", 0.6036, 0.3607, 0.5443], ["Al", 0.0595, 0.3116, 0.4403], ["Ta", 0.0615, 0.0253, 0.4722], ["Ta", 0.338, 0.8033, 0.5713], ["O", 0.1681, 0.7194, 0.8051], ["O", 0.5841, 0.224, 0.8296], ["O", 0.0849, 0.1475, 0.6458], ["O", 0.5189, 0.0751, 0.3745], ["O", 0.8818, 0.2472, 0.2072], ["O", 0.9236, 0.4615, 0.2848], ["O", 0.4152, 0.6812, 0.8574], ["O", 0.6127, 0.3426, 0.6862], ["O", 0.1569, 0.9405, 0.4479], ["O", 0.1072, 0.6567, 0.4332], ["O", 0.6062, 0.1787, 0.6126], ["O", 0.2196, 0.8627, 0.3543], ["Ta", 0.7374, 0.8491, 0.3911], ["O", 0.1285, 0.0544, 0.3132], ["O", 0.2743, 0.6626, 0.2784], ["O", 0.7382, 0.1793, 0.5082], ["Ta", 0.6048, 0.8262, 0.8517], ["O", 0.6902, 0.5113, 0.8807], ["Al", 0.3557, 0.8329, 0.6999], ["O", 0.1078, 0.8113, 0.2629], ["Ta", 0.3069, 0.6755, 0.7988], ["O", 0.7169, 0.901, 0.518], ["Ta", 0.4648, 0.0308, 0.8383], ["O", 0.9765, 0.149, 0.7349], ["O", 0.5971, 0.7059, 0.4411], ["Al", 0.6068, 0.395, 0.8335], ["O", 0.4663, 0.5419, 0.3061], ["O", 0.966, 0.1528, 0.4768], ["O", 0.3637, 0.8027, 0.6365], ["O", 0.2239, 0.4672, 0.8056], ["O", 0.2344, 0.2087, 0.4767], ["O", 0.6851, 0.7641, 0.8979], ["Al", 0.2043, 0.8355, 0.4145], ["Ta", 0.0409, 0.4705, 0.6008], ["O", 0.5914, 0.5655, 0.7093], ["Al", 0.7798, 0.0583, 0.4829], ["O", 0.9404, 0.683, 0.5671], ["O", 0.3467, 0.6907, 0.7325], ["O", 0.543, 0.8253, 0.3576], ["Ta", 0.4035, 0.6613, 0.3225], ["O", 0.6022, 0.9849, 0.8757], ["O", 0.7212, 0.7157, 0.3489], ["O", 0.8881, 0.577, 0.3703], ["O", 0.0188, 0.3462, 0.6499], ["Al", 0.0614, 0.8587, 0.5761], ["O", 0.8913, 0.9018, 0.4345], ["Al", 0.0359, 0.728, 0.677], ["O", 0.2261, 0.8806, 0.5621], ["O", 0.4236, 0.4741, 0.5164], ["Ta", 0.9667, 0.0017, 0.7722], ["Al", 0.9527, 0.1777, 0.6747], ["O", 0.4245, 0.6955, 0.5337], ["O", 0.4285, 0.3634, 0.8329], ["O", 0.1847, 0.6077, 0.5542], ["O", 0.0654, 0.6146, 0.6408], ["O", 0.3389, 0.1737, 0.6692], ["O", 0.0677, 0.8822, 0.641], ["O", 0.6219, 0.7682, 0.2599], ["Ta", 0.092, 0.6358, 0.2592], ["Ta", 0.7972, 0.5269, 0.5358], ["O", 0.1231, 0.0092, 0.7349], ["O", 0.7078, 0.4877, 0.7803], ["O", 0.6816, 0.9836, 0.4292], ["O", 0.6377, 0.7129, 0.799], ["O", 0.4414, 0.1424, 0.5023], ["O", 0.1077, 0.226, 0.3952], ["O", 0.4705, 0.8769, 0.8001], ["Ta", 0.3903, 0.283, 0.5185], ["O", 0.7201, 0.164, 0.2942], ["O", 0.7899, 0.2969, 0.7221], ["O", 0.8418, 0.5166, 0.474], ["O", 0.3069, 0.9982, 0.8016], ["O", 0.7423, 0.5647, 0.272], ["Al", 0.1595, 0.0488, 0.6734], ["Al", 0.247, 0.6239, 0.4294], ["O", 0.6028, 0.2945, 0.2403], ["Ta", 0.7385, 0.682, 0.7521], ["Al", 0.7968, 0.4969, 0.3193], ["O", 0.3224, 0.3336, 0.7391], ["O", 0.3845, 0.069, 0.2849], ["O", 0.8071, 0.9812, 0.819], ["Al", 0.9343, 0.5168, 0.4195], ["O", 0.6341, 0.3509, 0.3374], ["O", 0.2899, 0.2121, 0.5735], ["O", 0.8748, 0.6208, 0.7081], ["Al", 0.1473, 0.8634, 0.7756], ["Ta", 0.6529, 0.161, 0.6783], ["O", 0.0834, 0.5987, 0.1981], ["O", 0.3618, 0.8165, 0.4325], ["O", 0.0284, 0.9622, 0.5352], ["Al", 0.883, 0.283, 0.2677], ["Ta", 0.0348, 0.1426, 0.3354], ["O", 0.9522, 0.3692, 0.4188], ["Al", 0.7625, 0.4399, 0.726], ["Al", 0.6515, 0.6456, 0.2896], ["Al", 0.2134, 0.2896, 0.6102], ["O", 0.3695, 0.4232, 0.6377], ["Ta", 0.5627, 0.1707, 0.3149], ["Al", 0.2768, 0.5116, 0.5276], ["O", 0.9632, 0.8192, 0.7899], ["O", 0.1087, 0.1453, 0.8182], ["O", 0.7725, 0.094, 0.6611], ["Al", 0.5187, 0.9355, 0.4013], ["Ta", 0.5981, 0.7116, 0.5075], ["O", 0.5018, 0.9627, 0.5479], ["O", 0.205, 0.4759, 0.4677], ["O", 0.4985, 0.0081, 0.7059], ["O", 0.0226, 0.2665, 0.2937], ["H", 0.6454, 0.3982, 0.244], ["H", 0.5178, 0.259, 0.2214], ["H", 0.7957, 0.2203, 0.1902], ["H", 0.6879, 0.8504, 0.242], ["H", 0.8304, 0.07, 0.834], ["H", 0.3901, 0.9708, 0.9265], ["H", 0.6939, 0.4825, 0.9133], ["H", 0.6906, 0.6768, 0.8949]]}, "definitions": "The barrier for holes is the channel's valence edge less the insulator's, and that for electrons is the insulator's conduction edge less the channel's. By our own rule, the glass's valence edge passes over one filled level for every 20 anions, which in oxides usually puts it 0.2 to 0.7 eV under the highest, and with nitrogen can put it further. Its conduction edge passes over up to as many empty levels that are spread over fewer than ten atoms.", "run_times": ["r²SCAN and HSE06 on the channel in our DFT code, 2 runs (3 to 12 atoms): 22 to 28 s each on 16 vCPUs (AMD EPYC, Intel Xeon).", "melt, quench and vibrations of the glass with PET-MAD, 6 runs (108 atoms): 1,697 to 1,790 s each on 4 vCPUs (AMD EPYC).", "r²SCAN relaxation of the glass in our DFT code, 6 runs (108 atoms): 125 to 575 s each on 16 vCPUs (AMD EPYC).", "levels of the glass in our DFT code, once with HSE06 and twice with dielectric-dependent PBE0, 6 runs (108 atoms): 189 to 618 s each on 16 vCPUs (AMD EPYC, Intel Xeon).", "melt and quench of the film with PET-MAD, 16 runs (132 atoms): 754 to 1,590 s each on 4 vCPUs (Intel Xeon).", "relaxation of the sheet on the film with PET-MAD and D3, 16 runs (168 atoms): 321 to 772 s each on 4 vCPUs (AMD EPYC).", "r²SCAN+rVV10 relaxation of the stack in our DFT code, 16 runs (168 atoms): 78 to 304 s each on 16 vCPUs (AMD EPYC, Intel Xeon)."]}